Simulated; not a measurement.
{"property": "binding of a point defect to a dislocation", "host": "GaN", "host_structure": "wurtzite", "dislocation": "perfect basal screw dislocation", "burgers_vector": "1/3⟨11-20⟩, 3.18 Å long", "line": "⟨11-20⟩", "form": "shuffle set, in the middle of a six-membered ring (rings as seen along the line)", "defect": "interstitial F", "series": ["Interstitials at the perfect basal screw dislocation (shuffle set) in GaN, by defect", "Interstitial F at the dislocations of GaN, by dislocation"], "definition": "The defect's energy in the perfect crystal less that at its best place found at the core, each over the same cell without it, so that a positive value means attraction. The defect is defined by the atoms added and removed, and may take any shape. The main value has the Fermi level at the middle of each method's own gap, and on each side the charge that HSE06 makes stable there, among those found. The cores' own bands keep their filling.", "cell": "A periodic cell of 576 atoms, 12.7 Å long along the line, has two straight dislocations of opposite sign. Each lies 16 Å from the nearest other, and the cell was strained to cancel its mean stress, except along the line. They were begun undissociated, and the cell is too small for widely split partials. One dislocation takes the defect.", "method": "Plane-wave PAW DFT in our DFT code, at 0 K, with no vibrations or spin–orbit coupling. Every run has a cutoff of 330 eV (the middle of its fade, and below the program's default for many elements) and Gaussian smearing of 0.01 eV. r²SCAN relaxed the structures, at its own lattice. The values in HSE06 and a dielectric-dependent r²SCAN hybrid (18.4% exact exchange, which is 1/ε∞ in r²SCAN) are single points on those. Each supercell's energy follows our DFT code's search for lower electronic states, magnetic ones included. The reference is a perfect supercell of 576 atoms with the same length along the line. Forces are under 0.02 eV/Å, at the k-point (¼, ¼, ¼). Charged cells have Kumagai and Oba's correction, with r²SCAN's static permittivity (a mean of 9.9), and the two cells are aligned by the potential at the atoms farthest from the cores. A charge counts only where our own test finds its carriers bound to the defect, and not spread through the cell or along a core. A carrier that only a hybrid's own relaxation would trap is missed.", "search": "At the core the learned potential PET-MAD made 96 relaxations, from unlike hollows and other places and from random leaps. At each charge of the main search another learned potential relaxed 76 starts. DFT relaxed 27 structures: the lowest of those, and at other charges its own lowest and some with a bond opened. The perfect crystal was searched likewise, with 22 in DFT.", "known_errors": "This kind of calculation missed its small check against measurements. In Si, r²SCAN binds neutral O 44% and neutral B 90% more strongly than measured, and neutral Au 53% more weakly, though measurements average over sites. A weaker check of sites, mostly against images of nitride alloys, passed with 9 of 10: in eight cases in GaN, AlN and diamond (four from one experiment) r²SCAN puts the solute on the observed side of the core, as its size alone would, and in GaN it picks the dislocation that gathers more Al, but not the one that gathers more Mg. Binding energies in other hosts, and the charge levels, are unchecked. In 15 repeats, a cell with 1.8 times the atoms changed r²SCAN's binding by 0.025 eV (3%) on average, and by up to 0.08 eV (20%) for a charged dopant in GaAs. In 5, a longer line changed it by 0.016 eV (1%) on average. In 29 random cases, two searches from different seeds, one twice as wide and neither with exchanges of atoms, gave main values within 0.05 eV in 25. For a vacancy and an interstitial in SiC they differed by 0.6 and 0.7 eV (19 and 66%). In 6 cases the energy at some charge differed by over 0.1 eV, so the other charges and the levels are less sure. On 67 bindings in 14 semiconductors, r²SCAN in VASP differed by 0.024 eV (2%) on average, and at most by 0.18 eV (43%), for Cu in InP. That leaves out five in which VASP ended in another spin state, and those in which it gave no value. In 58 tests of r²SCAN, PBEsol and RPBE on small cells, these settings gave forces within 0.5% of those at 600 eV with the default cores.", "charge": {"at_the_core": 1, "in_the_perfect_crystal": -1}, "binding_energy_eV": {"r²SCAN": 2.77, "HSE06": 3.25, "dielectric-dependent r²SCAN hybrid": 3.13}, "agreement": "All find attraction. They span 0.48 eV, or 16% of their mean size.", "by_charge": {"+3": {"r²SCAN at the core": "2 Ga at 1.97–2.04 Å, 0.0 μB, but not stable while the clean core is neutral, so the core itself may hold these carriers", "r²SCAN in the perfect crystal": "4 Ga + 1 N at 2.09–2.61 Å, 2.0 μB"}, "+2": {"r²SCAN at the core": "3 Ga at 1.95–2.33 Å, 1.0 μB", "r²SCAN in the perfect crystal": "3 Ga at 2.09–2.12 Å, 1.0 μB", "binding_eV": {"r²SCAN": 4.23, "HSE06": 4.29}}, "+1": {"r²SCAN at the core": "2 Ga at 1.95–1.97 Å, 0.0 μB", "r²SCAN in the perfect crystal": "1 N + 1 Ga at 1.52–1.91 Å, 0.0 μB", "binding_eV": {"r²SCAN": 4.92}}, "0": {"r²SCAN at the core": "2 Ga at 1.84–2.00 Å, 1.0 μB", "r²SCAN in the perfect crystal": "3 Ga + 1 N at 1.86–2.30 Å, 1.0 μB", "binding_eV": {"r²SCAN": 2.61}}, "−1": {"r²SCAN at the core": "3 Ga at 1.83–2.23 Å, 0.0 μB", "r²SCAN in the perfect crystal": "3 Ga + 6 N at 1.97–2.43 Å, 0.0 μB", "binding_eV": {"r²SCAN": 0.51, "HSE06": 0.54}}, "−3": {"r²SCAN at the core": "leaves electrons in a band", "r²SCAN in the perfect crystal": "not calculated"}}, "charge_levels": {"about": "Transitions between the charges that count, in eV above the perfect crystal's valence edge, so with no shallow, hydrogen-like ones. HSE06 has only the charges that r²SCAN makes stable, or nearly so, in or near its gap, at the core or in the crystal. The core's are given only within the window in which the clean core stays neutral, as judged by the clean array's bands and by opening a bond to trap two carriers, with like trials of one. Here it's narrowed by a deeper trap, which separate runs found by relaxing a guest's charged form without the guest.", "r²SCAN": {"crystal's_gap": 2.37, "in_the_perfect_crystal": {"+3/+2": 0.17, "+2/−1": 0.33}, "window": [0.16, 2.15], "at_the_core": "none found", "binding_eV_with_the_Fermi_level_at_the_window's_ends": [4.3, 0.84]}, "HSE06": {"crystal's_gap": 3.21, "in_the_perfect_crystal": {"+3/+2": 0.66, "+2/−1": 0.93}, "window": [0.24, 2.98], "at_the_core": {"+2/+1": 0.62}, "binding_eV_with_the_Fermi_level_at_the_window's_ends": [3.87, 0.54]}}, "by_place": {"about": "r²SCAN's binding at each unlike place that it relaxed, with the charge −1 there and in the perfect crystal. It leaves out 2 where the defect didn't hold that charge or the other dislocation changed, which may be lower.", "columns": ["x from the core's middle (Å)", "y", "the clean site's volume (% over the crystal's)", "nearest atoms", "binding (eV)"], "rows": [[-0.9, -0.5, 1.7, "3 Ga at 1.83–2.23 Å", 0.51], [-0.7, -0.4, 1.8, "3 Ga at 1.83–2.18 Å", 0.5], [-1.2, 1.8, 1.0, "2 Ga at 1.83–1.86 Å", 0.46], [0.4, 2.0, 1.7, "3 Ga + 1 N at 1.90–2.32 Å", 0.45]]}, "structures_in_r²SCAN": {"about": "Of the main states. Atoms are given in Å from the guest, with z along the line, and at the core y normal to (0001). The crystal's nearest neighbours are 1.95 Å apart. An interstitial's clean site is the six nearest atoms of the clean cell. A Löwdin charge depends on its basis, and suits only a comparison of the two places.", "clean_core": {"period_ang": 3.18, "in_6.37_ang_of_line": {"rings_of_3_4_5_or_7_atoms": {}, "atoms_without_their_four_usual_neighbours": {}}, "shortest_and_longest_bonds_ang": {"Ga–N": [1.9, 2.14]}, "least_and_greatest_bond_angle_deg": [91, 130]}, "at_the_core": {"ang_from_the_core's_middle": 1.6, "clean_site's_Voronoi_volume_percent_over_the_crystal's": 1.4, "electron's_potential_energy_at_the_clean_site_over_the_far_atoms'_eV": -0.11, "nearest_atoms": "2 Ga at 1.95–1.97 Å", "host_atoms_that_moved_over_0.3_bonds": 2, "Lowdin_charge_e": -0.42, "moment_added_to_the_cell_muB": 0.0, "charge_correction_eV": 0.1, "atoms": ["F 0.00 0.00 0.00", "Ga -0.91 0.54 -1.64", "Ga -0.85 0.57 1.68", "N 0.59 -0.36 2.42", "Ga 0.36 -2.25 1.16", "Ga 2.10 0.39 -1.65", "N 0.40 -0.25 -2.69", "N -0.72 2.40 1.21", "N -0.58 -2.74 -0.59", "N -2.58 -0.25 -1.32", "Ga 2.27 0.39 1.79", "N 2.98 -0.26 0.03", "Ga 0.28 2.99 -0.48", "N -2.52 -0.28 1.85", "Ga 0.33 -2.18 -2.26", "N -0.76 2.40 -1.98", "N 2.06 2.30 -1.03", "Ga -2.45 -2.20 -0.95"]}, "in_the_perfect_crystal": {"nearest_atoms": "3 Ga + 6 N at 1.97–2.43 Å", "host_atoms_that_moved_over_0.3_bonds": 0, "Lowdin_charge_e": -0.44, "moment_added_to_the_cell_muB": 0.0, "charge_correction_eV": 0.09, "atoms": ["F 0.00 0.00 0.00", "Ga -1.82 -0.77 0.00", "Ga 0.91 -0.77 1.57", "Ga 0.91 -0.77 -1.57", "N 0.98 1.25 1.68", "N 0.98 1.25 -1.68", "N -1.95 1.25 0.00", "N -0.96 -1.48 -1.66", "N -0.96 -1.48 1.66", "N 1.92 -1.48 0.00", "Ga -0.91 1.81 -1.58", "Ga -0.91 1.81 1.58", "Ga 1.83 1.81 0.00"]}}, "run_times": ["r²SCAN relaxation of the host alone in the dipole's cell, with a search for lower electronic states, in our DFT code (576 atoms): 417 s on 32 vCPUs (AMD EPYC).", "a search of a defect's sites and shapes, with the learned potential PET-MAD, 2 runs (576 atoms): 674 to 678 s each on 16 vCPUs (AMD EPYC).", "r²SCAN relaxation of the defect in the dipole's cell, with a search for lower electronic states, in our DFT code, 27 runs (577 atoms): 29 to 77 s each on one H100.", "relaxations with a learned potential, and not DFT, 12 runs (577 atoms): 6 to 28 s each on one shared H100.", "r²SCAN relaxation of the host after the guest has left, in the dipole's cell, with a search for lower electronic states, in our DFT code, 10 runs (576 atoms): 31 to 49 s each on one H100.", "HSE06 single point of the defect in the dipole's cell, with a search for lower electronic states, in our DFT code, 5 runs (577 atoms): 63 to 68 s each on one H100.", "HSE06 single point of the host alone in the dipole's cell, with a search for lower electronic states, in our DFT code (576 atoms): 57 s on one H200.", "r²SCAN relaxation of carriers that the clean core traps, in the dipole's cell, with a search for lower electronic states, in our DFT code, 4 runs (576 atoms): 450 to 2,179 s each on 32 vCPUs (AMD EPYC, Intel Xeon).", "dielectric-dependent r²SCAN hybrid single point of the defect in the dipole's cell, with a search for lower electronic states, in our DFT code (577 atoms): 82 s on one H100.", "dielectric-dependent r²SCAN hybrid single point of the host alone in the dipole's cell, with a search for lower electronic states, in our DFT code (576 atoms): 71 s on one H200.", "r²SCAN relaxation of the host alone in the perfect supercell, with a search for lower electronic states, in our DFT code (576 atoms): 513 s on 32 vCPUs (AMD EPYC).", "r²SCAN relaxation of the defect in the perfect supercell, with a search for lower electronic states, in our DFT code, 22 runs (577 atoms): 29 to 270 s each on one H100.", "HSE06 single point of the defect in the perfect supercell, with a search for lower electronic states, in our DFT code, 3 runs (577 atoms): 65 to 67 s each on one H100.", "HSE06 single point of the host alone in the perfect supercell, with a search for lower electronic states, in our DFT code (576 atoms): 57 s on one H200.", "dielectric-dependent r²SCAN hybrid single point of the defect in the perfect supercell, with a search for lower electronic states, in our DFT code (577 atoms): 77 s on one H100.", "dielectric-dependent r²SCAN hybrid single point of the host alone in the perfect supercell, with a search for lower electronic states, in our DFT code (576 atoms): 70 s on one H200."]}